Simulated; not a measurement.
{"formula": "Cu3Co(PO4)4", "space_group": "Pm", "property": "altermagnetism and spin splitting", "method": {"name": "r²SCAN+U (U = 2.3 eV on Co)", "program": "dft", "known_error": "Its classing of a given order agreed with a second analysis for all 137 antiferromagnets in our tests, so it is as sure as the calculated order and structure."}, "notes": ["These values belong to the calculated collinear order, which may well not be the real one, and another order would have others.", "The remaining notes are on the crystal's structure and ground state.", "r²SCAN binds monovalent Cu in oxides too weakly against divalent Cu and the metal, by about 0.1 eV for each Cu atom in our test against measurement. So it makes Cu₂O unstable against CuO and Cu, though the real one is stable.", "In our tests on oxides, the gap in r²SCAN with a U missed measured ones by 0.5 eV on average, and was about as often too wide as too narrow.", "r²SCAN+U can choose the wrong magnetic order, or give one to a crystal that really has none."], "values": {"is_altermagnet": false, "largest_spin_moment_within_a_sphere_μB": 2.99}, "structure": {"cell": {"a": 5.023, "b": 5.906, "c": 9.932, "beta": 93.37}, "sites": [["Cu", "1a", 0, 0, 0], ["Cu", "1a", 0.2311, 0, 0.5], ["Cu", "1b", 0.5038, 0.5, 0.8791], ["Co", "1b", 0.8253, 0.5, 0.3939], ["P", "1a", 0.42, 0, 0.8046], ["P", "1a", 0.805, 0, 0.2919], ["P", "1b", 0.327, 0.5, 0.5799], ["P", "1b", 0.9561, 0.5, 0.0812], ["O", "1a", 0.1094, 0, 0.326], ["O", "1a", 0.1221, 0, 0.8288], ["O", "1a", 0.4481, 0, 0.6509], ["O", "1a", 0.7739, 0, 0.1375], ["O", "1b", 0.0188, 0.5, 0.2328], ["O", "1b", 0.2736, 0.5, 0.7303], ["O", "1b", 0.62, 0.5, 0.5586], ["O", "1b", 0.6516, 0.5, 0.0527], ["O", "2c", 0.0922, 0.2992, 0.0132], ["O", "2c", 0.1585, 0.3066, 0.5067], ["O", "2c", 0.5775, 0.1986, 0.87], ["O", "2c", 0.6733, 0.2095, 0.3523]], "relaxed_in": "r²SCAN+U (U = 2.3 eV on Co)", "starting_structure": "a calculated one from the Materials Project"}, "ground_state": {"method": "r²SCAN+U", "program": "dft", "energy_above_hull_meV_per_atom": 87, "magnetic_order": "antiferromagnetic", "kind_of_order_is_decided_in_this_method": false}, "notes_on_the_results": {"notes": ["In the calculated order, spins are opposed in all of the Co–Co pairs at 5.02 Å and in all at 5.91 Å. The real crystal's pattern can be another.", "It isn't an altermagnet, since a translation takes one spin's atoms to the other's, which makes the two spins' bands the same at every k-point. None of the orders that were searched is one."]}}